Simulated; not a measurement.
{"property": "formation energy and charge levels of a defect in a 2D semiconductor or insulator", "host": "monolayer MoS₂ (2H)", "formula": "MoS2", "defect": "an interstitial of O inside the layer", "symbol": "O_i", "series": ["Interstitials in monolayer MoS₂, with what is put in changing", "Monolayers with O as an interstitial, with the host changing"], "method": "Plane-wave PAW DFT in our DFT code, on a free-standing monolayer that repeats only in its plane, with no symmetry and no vibrations. r²SCAN+rVV10 made 78 rough relaxations in a cell of 48 sites at one k-point, from different sites, remade bonds, random moves and net spins, and from the lowest neutral shapes among 120 relaxations in the learned potential PET-MAD and in another. r²SCAN+rVV10 relaxed the lowest few at each charge in the main cell of 108 sites at Γ, and HSE06, which has no dispersion here, relaxed the lowest few of those, and each charge's shape at the next. r²SCAN+rVV10 also tried HSE06's lowest. rev-vdW-DF2 relaxed only r²SCAN+rVV10's lowest, or failing that HSE06's. Each of these three functionals has its own lattice, which is held. Forces were brought under 0.025 eV/Å. The charges from −2 to +2 were tried. The screened hybrid is a single point on HSE06's structure. It is r²SCAN with a share of exact exchange that follows the sheet's calculated screening, from 6% at short range to 100% at long range. Spin–orbit coupling is only in the values that name it, which are single points with any moment along the normal. Each listed charge's lowest state in the main cell was tested by our DFT code's search for lower electronic states. A charged cell is corrected to a lone defect by our own form of the dielectric-slab correction (after Komsa and others, Phys. Rev. X 4, 031044), with r²SCAN+rVV10's static polarisabilities and the far atoms' potentials. The large cell has 243 sites.", "lab_check_and_known_error": "This kind missed its lab check for levels, sites and ionisation energies, and passed it for the type of doping. The levels were measured by tunnelling in Mo and W dichalcogenides on substrates, while these sheets are free, and are themselves uncertain by 0.1 to 0.35 eV. With spin–orbit shifts added, HSE06's one-electron levels missed 21 measured depths by 0.30 eV on average (14% of the gap, against a mark of 10%), mostly by being shallower, and ordered 87% of clearly different pairs rightly. Its charge transition levels missed 12 by 0.29 eV (15%), the screened hybrid's by 0.27 (14%), and both ordered only 55% rightly. HSE06 had the measured type of doping in 24 of 26 cases, and the site, shape or spin in 10 of 14, some of them measured on thicker crystals, and two hosts' ionisation energies missed by 3% on average. Before doubtful measurements were set aside those were 25 of 29, 10 of 15 and, for three hosts, 6%. No formation energy was checked against a measurement. In r²SCAN+rVV10, and mostly in Mo and W dichalcogenides, a cell about twice as large moved formation energies and levels by 0.02 eV on average (under 1% of the mean energy or gap), though a shallow carrier's can move by 0.2. In that functional VASP repeated 49 formation energies to 0.02 eV on average (0.7% of their mean size), and 99 levels to under 0.01 eV (0.3% of the gap). In 59 cases from across this kind, a search with three times the starts found an HSE06 state that was over 0.1 eV lower (4% of a typical gap) at 10 of 195 charges, by up to 0.85 eV, though at none in a Mo or W dichalcogenide.", "definitions": "A defect counts as named while its guests stay near their sites and no other atom leaves its own by most of a bond. Other defects of the same atoms, such as swaps, weren't searched in full. Charge transition levels are thermodynamic, between the lowest shapes and spins found at each charge, and include the weakly screened energy of charging a sheet in vacuum. Of the band gaps, only the screened hybrid's and G₀W₀'s have that energy too, so a level just beyond another method's edge (a negative depth) can be inside a free sheet's gap. The screened hybrid's depths can be a few tenths of an eV too large, as its gap is mostly wider than G₀W₀'s and lacks spin–orbit coupling. A substrate or a dielectric would narrow the gap, and make donors and acceptors shallower. A carrier spreads over the cell if its mean weight on the outer half of the atoms is over 60% of that on all. A charge that is only such a carrier isn't counted, and a method that doesn't hold a charge has no value for its levels. A defect that is positive at mid-gap acts as a donor, and one that is negative as an acceptor, while a neutral one may still be a deep trap. There two charges are given where a level lies within 0.1 eV, and a neutral defect's spread carrier counts as given up. The screening length is 2π times the in-plane polarisability. One-electron levels are Kohn–Sham eigenvalues above that method's valence band, aligned by the far atoms with no charge correction. They're among the ten bands on either side of the last filled one, less those that spread over the cell. Without spin or spin–orbit coupling each holds two electrons. HSE06's solid reservoirs have r²SCAN+rVV10's cells, which are scaled to its own minimum unless they hold layers, chains or molecules. In a limit that is rich in one of the host's elements, the monolayer sets the other's, and no further compound is considered. A method in which the monolayer is unstable against its elements has no such limits. Heights count from the bent sheet, and nearest atoms are in Å from the defect's middle, with z along the normal. Moments are Hirshfeld's. A small v is a vacancy.", "notes": ["In HSE06 and r²SCAN+rVV10 neutral O_i is metastable, since the same atoms are lower as another defect, which is described at the end. No barrier between them was calculated, and no other neutral value is of that form.", "At the charge +2, HSE06 didn't hold a further hole at the defect.", "At the charge -2, HSE06 didn't hold a further electron at the defect.", "In the screened hybrid the charge -1 is stable over less than 0.15 eV, which is within the method's error."], "host_values": {"lattice_constants_Å": {"HSE06": [3.15], "r²SCAN+rVV10": [3.172], "rev-vdW-DF2": [3.17]}, "bonds_in_HSE06_Å": {"Mo–S": [2.39]}, "band_gap_eV": {"HSE06": 2.22, "screened hybrid": 2.75, "r²SCAN+rVV10": 1.77, "rev-vdW-DF2": 1.73, "r²SCAN+rVV10 with spin–orbit coupling": 1.73, "G₀W₀ from r²SCAN, on HSE06's structure": 2.49}, "valence_band_from_the_vacuum_eV": {"HSE06": -6.38, "screened hybrid": -6.66, "r²SCAN+rVV10": -6.16, "rev-vdW-DF2": -6.16, "r²SCAN+rVV10 with spin–orbit coupling": -6.12}, "static_screening_length_in_r²SCAN+rVV10_Å": 42.2, "formation_energy_eV_per_formula_unit": {"HSE06": -2.92, "r²SCAN+rVV10": -2.78, "rev-vdW-DF2": -2.68}}, "formation_energy_when_neutral_eV": {"caution": "Some of these results are doubtful; see the notes after them.", "from O₂ gas": {"HSE06": 1.66, "r²SCAN+rVV10": 1.05, "rev-vdW-DF2": 0.94, "r²SCAN+rVV10 in the large cell": 1.05}, "notes_on_the_results": {"caution": ["At the charge 0 the same atoms were 2.0 eV lower as another defect, in HSE06, which isn't counted."]}}, "energy_released_as_the_free_neutral_atom_joins_the_sheet_eV": {"HSE06": 1.06, "r²SCAN+rVV10": 1.78, "rev-vdW-DF2": 2.15, "r²SCAN+rVV10 in the large cell": 1.78}, "charge_with_the_Fermi_level_at_mid_gap": {"HSE06": "0", "screened hybrid": "0", "r²SCAN+rVV10": "0", "rev-vdW-DF2": "0"}, "charges_stable_within_the_gap": {"HSE06": [0], "screened hybrid": [1, 0, -1]}, "charge_transition_levels": [{"transition": "(+1/0)", "caution": "Some of these results are doubtful; see the notes after them.", "from_the_vacuum_eV": {"HSE06": -6.49, "screened hybrid": -6.46, "r²SCAN+rVV10": -6.44, "rev-vdW-DF2": -6.42, "r²SCAN+rVV10 with spin–orbit coupling": -6.43}, "above_the_valence_band_eV": {"HSE06": -0.11, "screened hybrid": 0.2, "r²SCAN+rVV10": -0.28, "rev-vdW-DF2": -0.26, "r²SCAN+rVV10 with spin–orbit coupling": -0.31}, "below_the_conduction_band_eV": {"HSE06": 2.34, "screened hybrid": 2.56, "r²SCAN+rVV10": 2.04, "rev-vdW-DF2": 1.99, "r²SCAN+rVV10 with spin–orbit coupling": 2.04}, "notes_on_the_results": {"caution": ["At the charge 0 the same atoms were 2.0 eV lower as another defect, in HSE06, which isn't counted."]}}, {"transition": "(0/-1)", "caution": "Some of these results are doubtful; see the notes after them.", "from_the_vacuum_eV": {"HSE06": -3.87, "screened hybrid": -3.93, "r²SCAN+rVV10": -4.03, "rev-vdW-DF2": -4.1, "r²SCAN+rVV10 with spin–orbit coupling": -4.03}, "above_the_valence_band_eV": {"HSE06": 2.51, "screened hybrid": 2.73, "r²SCAN+rVV10": 2.13, "rev-vdW-DF2": 2.06, "r²SCAN+rVV10 with spin–orbit coupling": 2.09}, "below_the_conduction_band_eV": {"HSE06": -0.29, "screened hybrid": 0.02, "r²SCAN+rVV10": -0.36, "rev-vdW-DF2": -0.33, "r²SCAN+rVV10 with spin–orbit coupling": -0.37}, "notes_on_the_results": {"caution": ["At the charge 0 the same atoms were 2.0 eV lower as another defect, in HSE06, which isn't counted."]}}], "agreement_of_the_methods": "HSE06, r²SCAN+rVV10 and rev-vdW-DF2 agree on the sign of the formation energy from the elements, and span 0.72 eV, or 43% of the largest. HSE06, screened hybrid, r²SCAN+rVV10 and rev-vdW-DF2 agree on its charge at mid-gap. From the vacuum, the 4 functionals' (+1/0) levels span 0.07 eV, or 3% of HSE06's gap. From the vacuum, the 4 functionals' (0/-1) levels span 0.23 eV, or 10% of HSE06's gap.", "states": [{"charge": 1, "method": "HSE06", "net_spin_μB": 1, "structure": "One O lies in the sheet's middle plane, in a hollow, with 3 Mo at 1.96 Å.", "largest_moments_μB": ["O 0.35", "S 0.12", "S 0.12", "S 0.12", "S 0.12", "S 0.12", "S 0.12"], "Bader_charges_e": ["O -0.99"], "one_electron_levels_in_the_gap_eV": {"HSE06": ["2.00: up, empty, 66% on Mo, 30% on S", "0.54: down, empty, 64% on S, 29% on O, 7% on Mo", "2.02: down, empty, 65% on Mo, 31% on S"], "r²SCAN+rVV10 with spin–orbit coupling": ["0.02: empty", "1.45 (×2): empty"]}, "charge_correction_eV": 0.77, "nearest_atoms": ["O 0.00 0.00 0.00", "Mo 1.70 -0.98 0.00", "Mo 0.00 1.96 0.00", "Mo -1.70 -0.98 0.00", "S 1.68 0.97 -1.56", "S -1.68 0.97 -1.56", "S 0.00 -1.94 -1.56", "S 1.68 0.97 1.56", "S -1.68 0.97 1.56", "S 0.00 -1.94 1.56"]}, {"charge": 0, "method": "HSE06", "net_spin_μB": 0, "structure": "One O lies in the sheet's middle plane, in a hollow, with 3 Mo at 1.93 Å.", "Bader_charges_e": ["O -1.13"], "one_electron_levels_in_the_gap_eV": {"HSE06": [], "r²SCAN+rVV10 with spin–orbit coupling": ["0.09 (×2): filled"]}, "nearest_atoms": ["O 0.00 0.00 0.00", "Mo 1.67 -0.96 0.00", "Mo 0.00 1.93 0.00", "Mo -1.67 -0.96 0.00", "S 1.70 0.98 1.58", "S 1.71 0.98 -1.58", "S -1.70 0.98 1.58", "S -1.70 0.98 -1.58", "S 0.00 -1.97 1.58", "S 0.00 -1.97 -1.58"]}, {"charge": -1, "method": "HSE06", "net_spin_μB": 1, "structure": "One O lies in the sheet's middle plane, in a hollow, with 3 Mo at 1.94 Å.", "largest_moments_μB": ["Mo 0.19", "Mo 0.19", "Mo 0.18", "Mo 0.17", "Mo 0.14", "Mo 0.12"], "Bader_charges_e": ["O -1.11"], "one_electron_levels_in_the_gap_eV": {"HSE06": ["0.25: up, filled, 66% on S, 26% on O, 7% on Mo", "1.97: up, filled, 65% on Mo, 32% on S", "0.26: down, filled, 66% on S, 26% on O, 7% on Mo"], "r²SCAN+rVV10 with spin–orbit coupling": ["0.36 (×2): filled", "1.73: filled"]}, "charge_correction_eV": 0.77, "nearest_atoms": ["O 0.00 0.00 0.00", "Mo -1.68 -0.97 0.00", "Mo 1.68 -0.97 0.00", "Mo 0.00 1.95 0.00", "S 1.69 0.98 -1.58", "S 1.69 0.98 1.58", "S -1.69 0.98 1.58", "S -1.69 0.98 -1.58", "S 0.00 -1.96 1.58", "S 0.00 -1.96 -1.58"]}], "the_same_neutral_atoms_as_another_defect": {"lower_by_eV": {"HSE06": 2.0, "r²SCAN+rVV10": 1.62}, "method": "HSE06", "net_spin_μB": 0, "structure": "One O lies 1.37 Å beyond the sheet's outer plane of atoms, in line with a site of S along the normal, with 1 S at 1.46 Å."}, "run_times": ["r²SCAN+rVV10 single point in our DFT code (48 atoms): 16 s on 4 vCPUs (AMD EPYC).", "r²SCAN+rVV10 rough relaxations of the search, up to eight in turn, in our DFT code, 16 runs (49 atoms): 37 to 1,265 s each on 4 vCPUs (AMD EPYC, Intel Xeon).", "relaxations with a learned potential, and not DFT (49 atoms): 6 s on one shared H100.", "relaxations with the learned potential PET-MAD, and not DFT (49 atoms): 162 s on 16 vCPUs (AMD EPYC).", "r²SCAN+rVV10 single point in our DFT code, 5 runs (108 to 109 atoms): 28 to 92 s each on 16 vCPUs (AMD EPYC).", "r²SCAN+rVV10 relaxation in our DFT code, 8 runs (109 atoms): 68 to 281 s each on 16 vCPUs (AMD EPYC, Intel Xeon).", "HSE06 single point in our DFT code (108 atoms): 13 s on one H200.", "HSE06 relaxation in our DFT code, 5 runs (109 atoms): 14 to 39 s each on one H200.", "HSE06 relaxation in our DFT code, 2 runs (109 atoms): 240 to 709 s each on 16 vCPUs (AMD EPYC, Intel Xeon).", "r²SCAN+rVV10 search for a lower electronic state in our DFT code, 4 runs (109 atoms): 264 to 351 s each on 16 vCPUs (AMD EPYC).", "HSE06 search for a lower electronic state in our DFT code, 4 runs (109 atoms): 32 to 65 s each on one H200.", "screened hybrid single point in our DFT code (108 atoms): 24 s on one H200.", "screened hybrid single point with a search for a lower electronic state in our DFT code, 3 runs (109 atoms): 62 to 127 s each on one H200.", "rev-vdW-DF2 single point in our DFT code (108 atoms): 30 s on 16 vCPUs (AMD EPYC).", "rev-vdW-DF2 relaxation with a search for a lower electronic state in our DFT code, 3 runs (109 atoms): 81 to 274 s each on 16 vCPUs (AMD EPYC, Intel Xeon).", "r²SCAN+rVV10 spin–orbit single point in our DFT code (108 atoms): 11 s on one H200.", "r²SCAN+rVV10 spin–orbit single point with a search for a lower electronic state in our DFT code, 3 runs (109 atoms): 20 to 36 s each on one H200.", "r²SCAN+rVV10 single point in our DFT code (243 atoms): 13 s on one H100.", "r²SCAN+rVV10 relaxation in our DFT code, 3 runs (244 atoms): 19 to 33 s each on one H200."]}